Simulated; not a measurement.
{"formula": "BiMnO(PO4)", "space_group": "P2_1/c", "property": "band gap", "method": {"name": "HSE06, without phonons or spin–orbit coupling, but for the values that name the coupling", "program": "dft", "known_error": "In our tests on 44 magnetic insulators of 3d metals, HSE06 missed the measured gap, mostly an edge of absorption, by 0.7 eV on average, and was usually too wide."}, "notes": ["Whether the gap is direct is judged in the zone of the magnetic cell, which is twice as large as the crystal's primitive cell and folds its bands.", "Excitations within a partly filled d shell can absorb light far below this gap.", "That is with the moments along c, and is only an estimate, since a magnet's band edges may be other states in the two methods.", "The remaining notes are on the crystal's structure and ground state.", "r²SCAN+U can choose the wrong magnetic order, or give one to a crystal that really has none."], "caution": "The crystal's structure or ground state is in some doubt; see the notes after the results.", "structure": {"cell": {"a": 5.37, "b": 11.371, "c": 7.634, "beta": 112.29}, "sites": [["Bi", "4e", 0.0643, 0.0969, 0.1861], ["Mn", "4e", 0.4432, 0.0896, 0.8119], ["P", "4e", 0.1867, 0.6501, 0.9795], ["O", "4e", 0.1198, 0.172, 0.5991], ["O", "4e", 0.2347, 0.0232, 0.9852], ["O", "4e", 0.27, 0.5783, 0.838], ["O", "4e", 0.2709, 0.5823, 0.1677], ["O", "4e", 0.3179, 0.727, 0.5078]], "relaxed_in": "r²SCAN+U (U = 1.7 eV on Mn)", "starting_structure": "a measured one from the Crystallography Open Database"}, "values": {"band_gap_eV": 4.14, "gap_type": "direct", "least_direct_gap_eV": 4.14, "band_gap_with_spin_orbit_eV": 3.61, "sizes_of_the_largest_moments_within_atomic_spheres_μB": {"Mn": 4.22}}, "ground_state": {"method": "r²SCAN+U", "program": "dft", "energy_above_hull_meV_per_atom": 0, "band_gap_eV": 3.24, "band_gap_with_spin_orbit_eV": 2.7, "magnetic_order": "antiferromagnetic"}, "notes_on_the_results": {"notes": ["The gap with spin–orbit coupling is HSE06's, less the 0.53 eV that the coupling takes from the gap in r²SCAN+U on this structure.", "The remaining notes are on the crystal's structure and ground state.", "The ground state's band edges weren't searched for again with spin–orbit coupling, so its gap with that may be too wide."]}, "run_times": {"this_property": ["HSE06 single point with band energies (64 atoms, 6 k-points, bands at 2 k-points, spin-polarised): 77 s on 32 vCPUs (AMD EPYC)."]}}